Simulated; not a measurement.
{"formula": "Y2S3", "space_group": "P2_1/m", "property": "the gap in a hybrid whose share of exact exchange follows the crystal's screening", "method": {"name": "a dielectric-dependent hybrid, starting from the crystal as relaxed in r²SCAN", "program": "dft", "run_in": "DD-r²SCANH with spin–orbit coupling", "in_general": "DD-r²SCANH is r²SCAN with a share 1/ε∞ of exact exchange at every range. Elements beyond Ni bring spin–orbit coupling, except beside some lanthanides. Zero-point motion, narrowing wide gaps by up to 1 eV, is omitted. Allowing for both, over 39 solids (Riemelmoser et al., 2026, Nat. Commun. 17, 8323) its mean error was 0.1 eV for gaps under 4.5 eV and 0.4 above. HSE06 rivals it only below 2 eV. The DFT code gives the permittivity and the levels, and our own scripts find the band edges among them.", "caveats": ["This hybrid has no fitted number, but its authors chose r²SCAN as its base by agreement with measured band gaps, and this crystal may have been among those compared."]}, "notes": ["The DFT code calculated the crystal as relaxed in r²SCAN, with no atom moved, in the dielectric-dependent hybrid DD-r²SCANH, which here is r²SCAN with 16.8% exact exchange at every range."], "values": {"band_gap_by_DD-r²SCANH_in_eV": 2.84, "excess_of_the_least_direct_gap_over_the_band_gap_by_DD-r²SCANH_in_eV": 0, "electronic_permittivity_by_r²SCAN": 5.95}, "structure": {"cell": {"a": 10.201, "b": 4.033, "c": 17.646, "beta": 98.63}, "sites": [["Y", "2e", 0.013, 0.25, 0.101], ["Y", "2e", 0.3112, 0.25, 0.4798], ["Y", "2e", 0.3126, 0.25, 0.7796], ["Y", "2e", 0.3757, 0.25, 0.0699], ["Y", "2e", 0.6702, 0.25, 0.7185], ["Y", "2e", 0.9513, 0.25, 0.3852], ["S", "2e", 0.1323, 0.25, 0.9687], ["S", "2e", 0.1816, 0.25, 0.3184], ["S", "2e", 0.2306, 0.25, 0.6273], ["S", "2e", 0.4484, 0.25, 0.9248], ["S", "2e", 0.4928, 0.25, 0.2319], ["S", "2e", 0.5491, 0.25, 0.5757], ["S", "2e", 0.7897, 0.25, 0.8687], ["S", "2e", 0.8619, 0.25, 0.2177], ["S", "2e", 0.8844, 0.25, 0.5327]], "relaxed_in": "r²SCAN", "starting_structure": "a measured one from the Crystallography Open Database"}, "notes_on_the_results": {"notes": ["That share is the inverse of the electronic permittivity, which by perturbation theory in r²SCAN is 5.95, the mean of the principal values 5.90, 5.98 and 5.98.", "Band gap in DD-r²SCANH, with spin–orbit coupling: 2.84 eV, direct, at Γ. Without the coupling the band gap is 2.85 eV. The change that the coupling makes was found on a coarser k-mesh."]}, "run_times": {"this_calculation": ["r²SCAN DFPT permittivity and Born charges with their ground state (30 atoms, 24 k-points, further k-points of its own for the field's response): 72 s on 16 vCPUs (AMD EPYC).", "r²SCAN-based global hybrid single point with band energies, 2 runs (30 atoms): 61 s (8 k-points, bands at 2 k-points) and 2.0 min (18 k-points, bands at 3 k-points) on 32 vCPUs (AMD EPYC).", "r²SCAN+SOC single point with band energies (30 atoms, 8 k-points, with a search for the band edges over many further k-points): 18 s on 16 vCPUs (AMD EPYC).", "r²SCAN-based global hybrid+SOC single point (30 atoms, 8 k-points): 7.4 min on 32 vCPUs (AMD EPYC).", "Together these used 6.0 vCPU-hours."]}}